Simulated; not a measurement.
{"formula": "Pb3(AsO4)2", "space_group": "P2_1/c", "property": "band gap under pressure", "method": {"name": "r²SCAN, from cells of slightly less and more volume with the shape and atoms relaxed, at 0 K", "program": "dft", "known_error": "In our tests of r²SCAN on nine mostly stiff crystals without moments, the gap's dE/d ln V was on average 1.0 eV from the measured one and its dE/dP 7 meV per GPa, though a soft crystal's error per GPa can be many times that."}, "notes": ["The slopes leave out spin–orbit coupling, which can change them.", "The remaining notes are on the crystal's structure and ground state.", "The gap in r²SCAN is typically 20 to 30% too narrow, by our tests.", "With spin–orbit coupling a gap in r²SCAN is usually too narrow, so it needn't be nearer the real one than the gap without."], "caution": "Some of these results are doubtful; see the notes after them.", "structure": {"cell": {"a": 7.511, "b": 6.221, "c": 9.434, "beta": 114.78}, "sites": [["Pb", "2a", 0, 0, 0], ["Pb", "4e", 0.3776, 0.0882, 0.7873], ["As", "4e", 0.2028, 0.5181, 0.9026], ["O", "4e", 0.0359, 0.0354, 0.7203], ["O", "4e", 0.255, 0.201, 0.5233], ["O", "4e", 0.2799, 0.7378, 0.0162], ["O", "4e", 0.3195, 0.0306, 0.2844]], "relaxed_in": "r²SCAN", "starting_structure": "a measured one from the Crystallography Open Database"}, "values": {"gap_slope_with_pressure_meV_per_GPa": null, "gap_slope_with_log_volume_eV": null, "least_direct_gap_slope_with_log_volume_eV": -1.21, "hydrostatic_bulk_modulus_GPa": 45.7}, "ground_state": {"method": "r²SCAN", "program": "dft", "energy_above_hull_meV_per_atom": 0, "band_gap_eV": 3.93, "band_gap_with_spin_orbit_eV": 3.64, "magnetic_order": "none"}, "notes_on_the_results": {"notes": ["With 2% less and more volume (steps of 0.02 in ln V), and the shape and atoms relaxed, the pressure changes by +0.97 and −0.86 GPa, which is a bulk modulus of 45.7 GPa. Each 1% of volume changes a by 0.16%, b by 0.63% and c by 0.19%, and the angles too.", "The r²SCAN gap changes by +4 meV when squeezed and by −19 meV when stretched. Those make no single slope. The squeezed side alone gives a dE/d ln V of −0.22 eV and the stretched side −0.97, and neither counts as a result.", "The least direct gap changes by +26 meV when squeezed and by −22 meV when stretched, so its dE/d ln V is −1.21 eV and its dE/dP is 26.4 meV per GPa."]}, "run_times": {"this_property": ["r²SCAN relaxation in a fixed cell, 9 runs (26 atoms, 100 k-points): from 13 s (1 step) to 67 s (6 steps) on 16 vCPUs, summing to 4.7 min.", "r²SCAN single point with band energies, 3 runs (26 atoms, 24 k-points, bands at 40 k-points): 10 to 13 s each on 16 vCPUs (AMD EPYC), summing to 34 s.", "Together these used 85 vCPU-minutes."]}}